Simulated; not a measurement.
{"formula": "MgPd4GaAl2", "space_group": "R-3m", "property": "plasma frequency and Fermi velocity", "method": {"name": "r²SCAN", "program": "The DFT code and BoltzTraP2 26.3.1", "known_error": "In our tests on 28 metals, its plasma frequencies missed the measured ones by 13% in the median and were mostly too high, most of all in the magnets Fe and FeSn, at 1.7 and 2.6 times the measured."}, "notes": ["BoltzTraP2 interpolated the bands from 11473 irreducible k-points. The sums over the Fermi surface are at 300 K, without spin–orbit coupling. The plasma frequency is Drude's, unscreened. All electrons are taken to have one mean free path λ, which isn't calculated. Correlations that make electrons heavier are left out."], "structure": {"cell": {"a": 4.358, "c": 21.284}, "sites": [["Mg", "3a", 0, 0, 0], ["Pd", "6c", 0, 0, 0.1278], ["Pd", "6c", 0, 0, 0.3786], ["Ga", "3b", 0, 0, 0.5], ["Al", "6c", 0, 0, 0.2517]], "relaxed_in": "r²SCAN", "starting_structure": "a calculated one from the Alexandria database"}, "values": {"plasma_frequency_eV": 6.92, "rms_fermi_velocity_1e5_m_per_s": 9.31, "resistivity_times_mean_free_path_1e-16_ohm_m2": 10.1, "lowest_plasma_frequency_eV": 5.92, "highest_plasma_frequency_eV": 7.37, "resistivity_times_mean_free_path_along_best_axis_1e-16_ohm_m2": 9.06, "resistivity_times_mean_free_path_along_worst_axis_1e-16_ohm_m2": 13.0}, "ground_state": {"method": "r²SCAN", "program": "dft", "energy_above_hull_meV_per_atom": 29, "magnetic_order": "none"}, "notes_on_the_results": {"notes": ["The plasma frequency is 7.37 eV in the ab plane and 5.92 along c, with a root mean square of 6.92. On their own k-mesh, these sums have 0.31 states per eV and atom at the Fermi level.", "The resistivity times λ is 9.06 × 10⁻¹⁶ Ω m² in the ab plane and 13.0 along c, with a harmonic mean of 10.1."]}, "run_times": {"this_property": ["r²SCAN single point with band energies (8 atoms, 500 k-points, bands at 88 k-points): 17 s on 4 vCPUs (AMD EPYC).", "r²SCAN single point with band energies, 19 runs (8 atoms, 500 k-points): from 7 s (bands at 213 k-points) to 22 s (bands at 1,434 k-points) on 16 vCPUs (AMD EPYC), summing to 4.4 min.", "BoltzTraP2, band interpolation and Boltzmann transport, 4 runs (8 atoms): from 10 s (5 bands, 88 irreducible k-points) to 21 s (5 bands, 1,248 irreducible k-points) on 4 vCPUs (AMD EPYC), summing to 57 s.", "BoltzTraP2, band interpolation and Boltzmann transport, 2 runs (8 atoms, 6 bands): 72 s (3,818 irreducible k-points) and 9.9 min (11,473 irreducible k-points) on 32 vCPUs (AMD EPYC).", "Together these used 7.2 vCPU-hours."]}}